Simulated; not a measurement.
{"formula": "CdSe", "space_group": "F-43m", "property": "the elastic constants, and the bulk, shear and Young's moduli", "method": {"name": "small strains, starting from the crystal as relaxed in rev-vdW-DF2", "program": "VASP 6.6.1", "run_in": "rev-vdW-DF2", "as_run": ["VASP strained the relaxed crystal, in rev-vdW-DF2."], "in_general": "The cell is strained slightly along each independent direction, its atoms are relaxed, and the elastic constants are read from the stresses, in the ground state's own method and magnetic order. The moduli are Hill's means for a dense polycrystal at 0 K. They say how a perfect crystal gives at first, and nothing of when it yields or breaks. Our DFT code, VASP or ABINIT gives the forces and stresses, and our own scripts fit the constants to them. Outside our DFT code they also relax the atoms, and they correct VASP's stress for its cutoff."}, "notes": ["VASP strained the relaxed crystal, in rev-vdW-DF2."], "values": {"bulk_modulus_in_GPa": 48, "shear_modulus_in_GPa": 14, "Young's_modulus_in_GPa": 38}, "structure": {"cell": {"a": 6.145}, "sites": [["Cd", "4a", 0, 0, 0], ["Se", "4c", 0.25, 0.25, 0.25]], "relaxed_in": "rev-vdW-DF2", "starting_structure": "a calculated one from the Materials Project"}, "notes_on_the_results": {"notes": ["Elastic constants in GPa (atoms relaxed under strains of about 1%): C₁₁ = 58.4, C₁₂ = 42.8, C₄₄ = 20.7.", "A polycrystal, by Hill's mean: bulk modulus 48.0 GPa, shear modulus 14.0 GPa, Young's modulus 38.3 GPa, Poisson's ratio 0.37."]}, "run_times": {"this_calculation": ["The learned potential PET-OMat, finite-difference Hessian to precondition DFT's relaxation, 2 runs (2 atoms): 9 to 10 s each on 4 vCPUs (Intel Xeon).", "VASP, rev-vdW-DF2 relaxation in a fixed cell for the elastic constants, 2 runs (2 atoms, 19×19×19 k-mesh): 3.1 min (2 steps) and 3.9 min (3 steps) on 16 vCPUs (Intel Xeon).", "Together these used 1.9 vCPU-hours."]}}